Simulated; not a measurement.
{"formula": "V5Ga4", "space_group": "I4/mmm", "property": "magnetic ordering temperature, exchange couplings and magnons", "method": {"name": "r²SCAN linear response, with a classical Monte Carlo", "program": "The DFT code and UppASD 6.0.2"}, "notes": ["The spins are turned slightly, with all the electrons free to relax, and the energy is mapped on E = −Σ J e·e over pairs of unit vectors, so a positive J favours parallel spins.", "The model leaves out anisotropy, which can hold a collinear order against a small gain.", "The Curie–Weiss temperature is much rougher than an ordering temperature, and can have the wrong sign where couplings compete.", "A coupling's neighbours are the number of such pairs that an atom of its first site has, on average.", "An element's sites are numbered as they come in the structure.", "The remaining notes are on the crystal's structure and ground state.", "r²SCAN can give a metal moments that are too large, or that the real one lacks, and can choose the wrong order."], "caution": "Some of these results are doubtful; see the notes after them.", "values": {"curie_temperature_K": null, "mean_field_temperature_K": null, "curie_weiss_temperature_K": -1680, "model_keeps_the_order": false, "magnon_bandwidth_meV": null, "mean_spins_with_what_they_induce_μB": {"V1": 0.86, "V2": 1.17}, "chief_couplings": [{"pair": "V2–V2", "distance_Å": 2.65, "neighbours": 4, "spins": "opposed", "J_meV": -63.2}, {"pair": "V2–V2", "distance_Å": 2.94, "neighbours": 1, "spins": "parallel", "J_meV": -36.5}, {"pair": "V2–V2", "distance_Å": 3.29, "neighbours": 1, "spins": "parallel", "J_meV": 5.0}, {"pair": "V2–V2", "distance_Å": 3.29, "neighbours": 1, "spins": "parallel", "J_meV": -4.3}, {"pair": "V2–V2", "distance_Å": 4.13, "neighbours": 2, "spins": "opposed", "J_meV": -6.5}, {"pair": "V2–V2", "distance_Å": 4.41, "neighbours": 1, "spins": "parallel", "J_meV": 5.3}, {"pair": "V2–V2", "distance_Å": 4.41, "neighbours": 1, "spins": "parallel", "J_meV": 0.8}, {"pair": "V2–V2", "distance_Å": 5.28, "neighbours": 4, "spins": "opposed", "J_meV": -10.2}, {"pair": "V1–V2", "distance_Å": 2.92, "neighbours": 2, "spins": "opposed", "J_meV": -54.3}, {"pair": "V1–V2", "distance_Å": 2.92, "neighbours": 2, "spins": "parallel", "J_meV": -22.2}, {"pair": "V1–V2", "distance_Å": 4.4, "neighbours": 4, "spins": "parallel", "J_meV": 7.3}, {"pair": "V1–V2", "distance_Å": 4.4, "neighbours": 4, "spins": "opposed", "J_meV": 1.9}, {"pair": "V1–V2", "distance_Å": 4.92, "neighbours": 16, "spins": "half opposed", "J_meV": -3.7}, {"pair": "V1–V1", "distance_Å": 3.29, "neighbours": 2, "spins": "parallel", "J_meV": -16.3}]}, "structure": {"cell": {"a": 8.786, "c": 3.285}, "sites": [["V", "2a", 0, 0, 0], ["V", "8i", 0.3328, 0, 0], ["Ga", "8h", 0.3318, 0.3318, 0]], "relaxed_in": "r²SCAN", "starting_structure": "a calculated one from the Alexandria database"}, "ground_state": {"method": "r²SCAN", "program": "dft", "energy_above_hull_meV_per_atom": 74, "magnetic_order": "ferrimagnetic"}, "notes_on_the_results": {"notes": ["In this calculation it is a metal.", "All of one atom's couplings add up to: V1 +65.9, V2 +314 meV. In such a sum each counts as positive where it favours this order. The model fades them out between 12 and 24 Å, and each sum is of the faded ones, though the chief couplings are given whole. Pairs that the crystal's symmetry relates have different couplings in this order, which no Heisenberg model on a rigid lattice would give. One cause may be that the order strains the cell, so that the pairs' lengths differ from those listed by up to 0.13 Å. The couplings are therefore averaged, and then add up to: V1 −25.1, V2 +291 meV. In the model, parallel spins lie 323 meV per spin above this order, with the structure held.", "Cooled in UppASD, the model ends in a spiral or canted state, 10 meV per spin below this order. That gain is 8.2% of the cooled state's energy. In that state the V1–V2 pairs at 2.92 Å that are parallel in this order have a mean cosine of −0.18, and the V1–V2 pairs at 2.92 Å that are opposed in this order have a mean cosine of −0.18. That is for the averaged couplings. With those that were calculated, a small turn lowers this order's energy.", "In a classical Monte Carlo (UppASD) the cooled state orders at 800 K, against 1130 K in mean field. Since that state isn't the collinear order that was calculated, neither of its temperatures is given as a value. Couplings from small turns may not hold so far from the calculated order, so they suggest only that turning some spins would lower it. Moments this small change their size as they turn, which the model leaves out, so the temperatures may be wrong by a factor of two or more. In a ferrimagnet the Curie–Weiss temperature describes only the susceptibility far above the transition, and says little about the transition itself.", "The response is on a k-mesh of 900 points, with a smearing of 0.1 eV.", "A metal's distant couplings converge slowly. In our test on 142 metals of up to 16 atoms, by the force theorem, a k-mesh 1.5 times as fine, with the couplings faded out by 36 Å, changed the mean-field temperature by a median 1%. It changed those stiffnesses and magnon speeds that we would give as values by a median 3%, and one in ten by over 14%, and it reversed the order's stability against small turns in 9 of the metals.", "The remaining notes are on the crystal's structure and ground state.", "Another structure of this formula, one built by analogy with a form of Nb₅Ga₄, in space group P6_3/mcm, lies 31 meV per atom below the crystal.", "In its magnetic order, a distortion strains the crystal by up to 2.0% and shifts atoms by up to 0.07 Å, which is averaged out in the structure that is given."]}, "run_times": {"this_property": ["r²SCAN single point (9 atoms, 135 k-points, spin-polarised, light settings): 18 s on 4 vCPUs (Intel Xeon).", "r²SCAN single point with exchange couplings (9 atoms, 900 k-points, spin-polarised): 21 min on 16 vCPUs (Intel Xeon).", "UppASD, classical Heisenberg Monte Carlo temperature scan with the model's ground state (5 spins and 5,746 couplings per cell, supercells of some thousands of spins): 8.4 min on 4 vCPUs (AMD EPYC).", "Together these used 6.1 vCPU-hours."]}}